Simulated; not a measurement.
{"formula": "MnTi2S6", "space_group": "C2/m", "property": "electric field gradients and quadrupole couplings", "method": {"name": "r²SCAN+rVV10", "program": "our DFT code", "known_error": "In our tests on 74 crystals, none a known magnet or with a U, 83 quadrupole couplings lay typically 10% from the measured ones, but small ones can be far off, and in four salts with nearly degenerate d orbitals Fe's Mössbauer splittings were mostly 1.6 to 3 times too large."}, "notes": ["The gradients are for atoms at rest. Vzz is the tensor's principal value of largest size. A coupling is the size of eQVzz/h, for the isotope's tabulated quadrupole moment Q (Stone, IAEA, INDC(NDS)-0833, 2021). A site's number counts its element's sites in the structure's order.", "The gradients are those of the magnetic state, whose order, uneven filling of the orbitals or slight distortion can give a site a gradient or an asymmetry that the structure's symmetry forbids. Where it makes a site's atoms differ, the largest is given. An NQR line leaves out the hyperfine field of that order, which would split it.", "The remaining notes are on the crystal's structure and ground state.", "r²SCAN+rVV10 can choose the wrong magnetic order, or give one to a crystal that really has none."], "caution": "Some of these results are doubtful; see the notes after them.", "values": {"sites": {"Mn": {"Vzz_1e21_V_per_m2": -1.59, "asymmetry": 0.8, "Vzz_axis": "at 39° to its shortest bond (to S)", "isotope": "55Mn", "quadrupole_coupling_size_MHz": 12.7, "highest_NQR_line_MHz": 3.46}, "Ti": {"Vzz_1e21_V_per_m2": -1.5, "asymmetry": 0.17, "isotope": "49Ti", "quadrupole_coupling_size_MHz": 8.98, "highest_NQR_line_MHz": 1.92}, "S1": {"Vzz_1e21_V_per_m2": 6.83, "asymmetry": 0.25, "isotope": "33S", "quadrupole_coupling_size_MHz": 11.5, "highest_NQR_line_MHz": 5.79}, "S2": {"Vzz_1e21_V_per_m2": -1.13, "asymmetry": 0.23, "isotope": "33S", "quadrupole_coupling_size_MHz": 1.9, "highest_NQR_line_MHz": 0.959}, "S3": {"Vzz_1e21_V_per_m2": -7.25, "asymmetry": 0.3, "isotope": "33S", "quadrupole_coupling_size_MHz": 12.2, "highest_NQR_line_MHz": 6.17}}}, "structure": {"cell": {"a": 15.184, "b": 3.392, "c": 7.105, "beta": 107.03}, "sites": [["Mn", "2a", 0, 0, 0], ["Ti", "4i", 0.3335, 0, 0.6687], ["S", "4i", 0.1615, 0, 0.0872], ["S", "4i", 0.1671, 0, 0.5748], ["S", "4i", 0.4999, 0, 0.771]], "relaxed_in": "r²SCAN+rVV10", "starting_structure": "a calculated one from the Alexandria database"}, "ground_state": {"method": "r²SCAN+rVV10", "program": "our DFT code", "energy_above_hull_meV_per_atom": 23, "magnetic_order": "antiferromagnetic"}, "repeats": [{"of": "a calculation of field gradients", "report": ["Electric field gradients at Mn, by VASP in r²SCAN+rVV10, for the crystal at rest. Vzz is the tensor's principal value of largest size, in 10²¹ V/m², and η its asymmetry. C_Q is the size of eQVzz/h, for ⁵⁵Mn, which has spin 5/2 and Q = +330 mb. Every atom is held where it was in our DFT code's calculation of the field gradients.", "Mn: Vzz = −1.61 at 40° to its shortest bond (to S) and η = 0.90, so ⁵⁵Mn has C_Q = 12.8 MHz and its highest NQR line at 3.45 MHz.", "Vzz at other sites: Ti −1.51, S1 +6.75, S2 −1.04, S3 −7.12.", "In our tests in r²SCAN, gradients of over 10²¹ V/m² differed between the two codes by 2.5% in the median, and by 14% or more at one site in ten.", "The number of sites follows from the structure, which the repeat holds, so it isn't checked."]}], "notes_on_the_results": {"notes": ["By Löwdin's projections, Mn's d orbitals hold 5.42 electrons, and dxy + dx²−y² − (dxz + dyz)/2 − dz² is −0.01, with z along the axis of Vzz. These counts move charge from anions to cations, so they compare only between sites with like neighbours, and to about 0.03 electron. A positive imbalance makes Vzz more positive, but uneven p orbitals, which aren't counted, often outweigh it.", "Where the asymmetry is near 1, Vzz's sign and axis say little.", "The remaining notes are on the crystal's structure and ground state.", "Calculated moments can open a gap as narrow as this crystal's in one that is really a metal, as r²SCAN's do in TaSe₂, though a real gap may also be wider."]}, "run_times": {"this_property": ["Our DFT code, r²SCAN+rVV10 single point with electric field gradients (18 atoms, 320 k-points, spin-polarised): 44 s on 16 vCPUs (AMD EPYC).", "Our DFT code, r²SCAN+rVV10 single point (18 atoms, 320 k-points, spin-polarised): 49 s on 16 vCPUs (AMD EPYC).", "Together these used 25 vCPU-minutes."]}}